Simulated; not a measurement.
{"formula": "ErCl3", "space_group": "C2/m", "property": "effective masses", "method": {"name": "r²SCAN+rVV10 without spin–orbit coupling or phonons, as the bare bands' conductivity masses, averaged over each edge's carriers at 300 K", "program": "Our DFT code and BoltzTraP2 26.3.1", "known_error": "We have no test with 4f electrons in the core, and in our tests against HSE06 with spin–orbit coupling, r²SCAN's mean masses were 8% off for the electrons of 12 semiconductors and 13% off for the holes of nine, which were mostly too light."}, "notes": ["The layers lie in the ab plane.", "A carrier's mass is the harmonic mean over directions.", "The distance to the next band is the least at one k-point, among the states within 0.1 eV of the edge.", "Real 4f levels, which are left out, can lie within the gap, and then take the place of a band edge.", "Coordinates of k are in the reciprocal axes of the conventional cell.", "The remaining notes are on the crystal's structure and ground state.", "A real form can lie above another if it is made at high pressure or temperature. DFT can also misrank two forms, as r²SCAN puts rutile above anatase, and hcp Co above bcc.", "Er is calculated as trivalent, with its 4f electrons held in the core, so their moment and levels are left out. Its PAW file is pslibrary's, regenerated with an added f projector that was set by agreement with VASP.", "The gap in r²SCAN+rVV10 is usually too narrow, but the 4f levels that are left out, above all Pr's and Tb's, can really lie inside a wide gap, and make the real one narrower still."], "values": {"electron_mass_mₑ": 1.3, "electron_masses_by_direction_mₑ": {"along b": 0.98, "at 23° from the normal to the bc plane": 1.2, "at 23° from c": 1.9}, "electron_mass_within_layers_mₑ": 1.2, "electron_density_of_states_mass_mₑ": 1.7, "effective_density_of_conduction_states_at_300_K_per_cm3": 5.4e+19, "conduction_bottom_at": "zone-boundary point k = (0, 1, 0)", "distance_to_the_next_conduction_band_eV": 0.16, "hole_mass_mₑ": 2.0, "hole_masses_by_direction_mₑ": {"at 2° from the normal to the ab plane": 0.89, "at 2° from a": 4.7, "along b": 5.8}, "hole_mass_within_layers_mₑ": 5.2, "hole_density_of_states_mass_mₑ": 3.2, "effective_density_of_valence_states_at_300_K_per_cm3": 1.4e+20, "valence_top_at": "Γ", "distance_to_the_next_valence_band_eV": 0.19}, "structure": {"cell": {"a": 6.743, "b": 11.64, "c": 6.32, "beta": 110.66}, "sites": [["Er", "4g", 0, 0.1663, 0], ["Cl", "4i", 0.2205, 0, 0.2508], ["Cl", "8j", 0.2414, 0.1779, 0.7561]], "relaxed_in": "r²SCAN+rVV10", "starting_structure": "a measured one from the Crystallography Open Database"}, "ground_state": {"method": "r²SCAN+rVV10", "program": "our DFT code", "energy_above_hull_meV_per_atom": 12, "magnetic_order_without_4f_moments": "none"}, "notes_on_the_results": {"notes": ["The remaining notes are on the crystal's structure and ground state.", "The crystal lies 12 meV per atom above another structure of this formula, one built by analogy with a form of DyCl₃, in space group Cmcm."]}, "run_times": {"this_property": ["Our DFT code, r²SCAN+rVV10 single point with band energies, 5 runs (8 atoms, 36 k-points): from 7 s (bands at 76 k-points) to 11 s (bands at 299 k-points) on 16 vCPUs (AMD EPYC), summing to 45 s.", "BoltzTraP2, band interpolation and Boltzmann transport (8 atoms, 8 bands, 589 irreducible k-points): 8 s on 4 vCPUs (Intel Xeon).", "Together these used 13 vCPU-minutes."]}}